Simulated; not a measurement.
{"formula": "C12H14Cu3N16O6", "space_group": "P-1", "property": "refractive index and optical absorption", "method": {"name": "r²SCAN+rVV10 by independent particles, moved to HSE06's gap, without excitons, local fields, phonons or spin–orbit coupling", "program": "dft", "known_error": "We have no test on magnets, and in our tests on 54 other crystals with direct gaps over 1.2 eV, it missed the refractive index measured below the gap by 3% on average."}, "notes": ["The onsets share the error of HSE06's gap. In our tests on nine magnetic oxides of copper, HSE06's gap was always wider than the measured one, by 1.4 eV on average.", "Coordinates of k are in the reciprocal axes of the conventional cell.", "The remaining notes are on the crystal's structure and ground state.", "r²SCAN makes azides too stable beside N₂. So an azide can seem stable though the real one would release energy by giving off N₂.", "Without a U, the gap in r²SCAN+rVV10 of a compound with moments on an open d shell can be several times too narrow.", "r²SCAN+rVV10 can choose the wrong magnetic order, or give one to a crystal that really has none."], "caution": "Some of these results are doubtful; see the notes after them.", "values": {"refractive_index_at_long_wavelengths": 1.82, "electronic_permittivity": 3.33, "refractive_index_at_589_nm": 1.89, "refractive_index_at_589_nm_by_polarisation": {"at 53° from a": 1.59, "at 36° from b": 1.84, "at 17° from c": 2.18}, "birefringence_at_long_wavelengths": 0.52, "birefringence_at_589_nm": 0.589, "abbe_number": null, "onset_of_direct_absorption_at_1_per_μm_eV": 3.1, "onset_above_band_gap_eV": 0.58, "onset_of_direct_absorption_at_10_per_μm_eV": 3.38, "direct_absorption_at_589_nm_per_μm": 0, "efficiency_of_an_ideal_solar_cell_0.5_μm_thick_by_direct_absorption_percent": 2.7}, "structure": {"cell": {"a": 6.019, "b": 9.896, "c": 10.585, "alpha": 111.99, "beta": 101.89, "gamma": 105.39}, "sites": [["Cu", "1a", 0, 0, 0], ["Cu", "2i", 0.2574, 0.5146, 0.502], ["C", "2i", 0.0459, 0.9436, 0.736], ["C", "2i", 0.1171, 0.9652, 0.2473], ["C", "2i", 0.2051, 0.9162, 0.3467], ["C", "2i", 0.3193, 0.8499, 0.1042], ["C", "2i", 0.4027, 0.7968, 0.2033], ["C", "2i", 0.4516, 0.3042, 0.8241], ["O", "2i", 0.0906, 0.8968, 0.6217], ["O", "2i", 0.1307, 0.9226, 0.8454], ["O", "2i", 0.4104, 0.7627, 0.5616], ["N", "2i", 0.0654, 0.5442, 0.6385], ["N", "2i", 0.0846, 0.521, 0.7438], ["N", "2i", 0.103, 0.5035, 0.846], ["N", "2i", 0.1751, 0.9309, 0.1268], ["N", "2i", 0.3155, 0.2726, 0.1218], ["N", "2i", 0.345, 0.8317, 0.324], ["N", "2i", 0.3725, 0.3661, 0.2396], ["N", "2i", 0.4419, 0.4693, 0.3616], ["H", "2i", 0.1599, 0.9446, 0.4451], ["H", "2i", 0.2974, 0.811, 0.597], ["H", "2i", 0.3233, 0.2807, 0.7221], ["H", "2i", 0.367, 0.8265, 0.007], ["H", "2i", 0.3549, 0.2891, 0.8972], ["H", "2i", 0.4113, 0.7782, 0.4751], ["H", "2i", 0.4236, 0.5723, 0.1231]], "relaxed_in": "r²SCAN+rVV10", "starting_structure": "a measured one from the Crystallography Open Database"}, "ground_state": {"method": "r²SCAN+rVV10", "program": "dft", "energy_above_hull_meV_per_atom": 316, "magnetic_order": "ferromagnetic", "kind_of_order_is_decided_in_this_method": false}, "notes_on_the_results": {"notes": ["Every transition is moved up by 1.95 eV, which makes the least direct gap 3.07 eV, as in HSE06. The band gap in HSE06 is 2.52 eV, and without a phonon or the flip of a spin nothing is absorbed between the two.", "The transition across r²SCAN+rVV10's least direct gap, at a point near k = (−0.49, 0.12, 0.15), is forbidden or nearly so: its Kane energy 2|p|²/m is under 0.01 eV. The first transition at that point whose mean Kane energy is 1 eV or more lies 2.96 eV higher.", "Some polarisation reaches 1 per μm at 3.07 eV, and at 3.47 eV all of them do, a spread of 0.40 eV. The first polarisation lies at 40° from a and the last at 38° from a, 77° apart.", "Up to 10 eV, the mean ε₂, smoothed, has 7 peaks, of which the lowest in energy and the most prominent are 1.2 at 3.5 eV, 3.1 at 6.0 eV, 3.5 at 7.9 eV and 2.7 at 8.9 eV.", "The mean index rises by 0.0583 from 656 to 486 nm, for an Abbe number of 15.2, which doesn't count, since with the flip of a spin the crystal could absorb some of that light across its band gap.", "Sunlight (AM1.5G) offers 5.9 mA/cm² above the band gap of 2.52 eV, of which a film 500 nm thick on a mirror, with no reflection at its front, absorbs 1.4 by direct transitions. With only the radiative loss of a perfect absorber with that gap, a film's efficiency would be 2.7%. That is as uncertain as the absorption near the edge.", "The shift exceeds the gap that it corrects, so the strength of the absorption near the edge is uncertain. Where that absorption is strong, the index is uncertain too, even at long wavelengths. In a magnet one shift for all transitions is crude, and those within an ion's own shell, which colour many such crystals, are missing. Local fields would lower the index and the absorption most for light polarised perpendicular to its layers. In our tests on four layered semiconductors, that index less the one within the layers was 0.2 to 0.6 too high, so a large birefringence may be half the real one, and a small one many times too small or of the wrong sign.", "The remaining notes are on the crystal's structure and ground state.", "Its volume ends 6% smaller than in the measured structure from which it began. The calculation leaves out thermal and zero-point expansion.", "The magnetic order is undecided, since the lowest states are too close to rank with confidence."]}, "run_times": {"this_property": ["HSE06 single point with band energies (51 atoms, 16 k-points, bands at 5 k-points, spin-polarised): 96 s on 32 vCPUs (AMD EPYC).", "r²SCAN+rVV10 single point with independent-particle optics, 2 runs (51 atoms, 96 k-points, spin-polarised): 3.4 min (1 k-point for the optics, 62 empty bands) and 56 min (126 empty bands) on 16 vCPUs (AMD EPYC).", "Together these used 17 vCPU-hours."]}}